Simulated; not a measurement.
{"formula": "Mg2TaN3", "space_group": "C2/m", "property": "point defect", "of": {"defect": "Ta vacancy"}, "method": {"name": "r²SCAN supercell at one k-point, searched from several starting structures in PBEsol, corrected for its size, and set against HSE06's band edges", "program": "VASP 6.6.1, with our DFT code for the band edges and the permittivity, and pydefect 0.10.1 for the correction", "known_error": "This sort of defect wasn't checked systematically, but donors' levels deeper than 0.1 eV were 0.4 eV from measured ones on average, and anion vacancies' 0.6 eV; formation energies were 0.5 eV off for Schottky and Frenkel pairs, nearly all in halides, and a like calculation of neutral oxygen vacancies was 0.8 eV off."}, "notes": ["Charges from +1 to −5 were calculated, in a supercell of 96 atoms whose images lie 10.7 Å apart. There, at one mean-value k-point, away from Γ, VASP relaxed 41 defect structures with PBEsol, and then, with r²SCAN, the best at each charge that the defect held. A relaxation stops, often at its first step in the second functional, once it is predicted to gain under 4 meV more in the first or 8 meV in the second, and that gain is counted. One that runs out of steps may have up to 50 meV left. The size correction (after Kumagai and Oba) uses a static permittivity of 22 to 81 by axis.", "N₂ is taken as no richer than at 1000 K and 1 bar, and all else is at 0 K.", "The remaining notes are on the crystal's structure and ground state.", "The gap in r²SCAN is typically 20 to 30% too narrow, by our tests."], "caution": "Some of these results are doubtful; see the notes after them.", "structure": {"cell": {"a": 5.35, "b": 9.251, "c": 5.351, "beta": 109.64}, "sites": [["Mg", "2a", 0, 0, 0], ["Mg", "2d", 0, 0.5, 0.5], ["Mg", "4g", 0, 0.3372, 0], ["Ta", "4h", 0, 0.168, 0.5], ["N", "4i", 0.2308, 0, 0.7377], ["N", "8j", 0.2479, 0.1743, 0.2672]], "relaxed_in": "r²SCAN", "starting_structure": "a guess, made by putting other elements into another crystal's structure, and relaxing or resizing it with learned potentials"}, "values": {"host_band_gap_eV": 2.13, "stable_charges": null, "transition_levels": [{"charges": "-3/-5", "above_valence_band_eV": null, "below_conduction_band_eV": null}], "formation_energy_with_fermi_level_at_valence_band_top_eV": {"+1": 5.62, "-3": null, "-5": 11.65}, "formation_energy_with_fermi_level_in_mid_gap_eV": 6.32, "growth_for_these_energies": {"favours_the_defect": "most", "chemical_potentials_from_elements_at_0_K_eV": {"Ta": -3.15}, "in_equilibrium_with": ["N₂ gas at 1000 K and 1 bar", "solid Mg₃N₂ from the Materials Project"]}, "opposite_growth": {"chemical_potentials_from_elements_at_0_K_eV": {"Ta": -0.49}, "in_equilibrium_with": ["elemental Mg", "solid MgTa₂N₃ from the Materials Project"], "adds_to_formation_energy_eV": 2.66}}, "ground_state": {"method": "r²SCAN", "program": "our DFT code", "energy_above_hull_meV_per_atom": 0, "magnetic_order": "none"}, "notes_on_the_results": {"notes": ["Aligned by the mean electrostatic potential, HSE06's valence-band top lies 0.52 eV below r²SCAN's, and its conduction-band bottom 0.08 eV above r²SCAN's, whose gap is 1.54 eV with the supercell's settings. These values leave out spin–orbit coupling, which narrows the ground state's gap by 0.03 eV. Unless it is said below, a deep level stays put while those edges move, so its depth changes by that edge's shift.", "The level (−3/−5) isn't given: a further hole may well be held like the one before it, but this method can't show how deeply.", "At a charge of −5, its 6 nearest N (at first 2.09 to 2.12 Å away) move about 0.2 Å outwards. At a charge of +1, one N atom nearby moves 1.8 Å, and then has 2 N at 1.34 Å.", "The following capture's numbers are only for information, and aren't settled, since one of its two states is never stable. At a charge of −4 the defect can capture an electron from the conduction-band bottom, which frees 1.41 eV. The atoms then move, by 2.5 amu^½ Å in mass-weighted distance, and give 0.47 eV to phonons, so the emission peaks at 0.94 eV. Of that relaxation, 0.19 eV is the correction for the cell's size, mostly for the ions' polarisation beyond it. The motion and its forces are only those within the cell. By the forces that set off that motion, the phonons' mean energy is 62 meV, and so the Huang–Rhys factor is 7.6. That makes the band 0.40 eV wide at half its height in the cold, and 0.44 eV at 300 K. The two states' parabolas cross 0.47 eV up, which is the classical barrier to capture without light. Any error in HSE06's gap passes into these energies. This capture is at the level (−4/−5), 0.73 eV above the valence-band top and 1.41 eV below the conduction-band bottom. That isn't among the levels above, since the state at a charge of −4 misses being stable by 0.28 eV where it comes nearest. In that state the hole traps itself. 43% of its orbital is on one N, with 20% on another N nearby. The first N's bond to Ta, of 1.93 Å, lengthens by 0.07 Å, and its 4 bonds to Mg, of 2.09 to 2.17 Å, lengthen by between 0.01 and 0.07 Å.", "At a charge of −3 or above, the vacancy's holes can bond the anions around it in many ways. So further starting structures brought those anions together, or moved one towards the empty site. The most promising new structures, if any, were also relaxed in r²SCAN, and count where it finds them clearly lower. A still lower one isn't ruled out. At a charge of −5 the correction for the cell's size is 1.8 eV. It takes the charge as a point, and hasn't been tested here at so high a charge, so what rests on that state is less sure than usual.", "These further numbers aren't settled. By r²SCAN's own states, at +1, 0, −1, −2, −3, −4 and −5, without the trapped one, (−3/−4) lies 0.39 eV inside the valence band, and (+1/−5) lies 1.00 eV above the valence-band top. A carrier in a wide orbital is counted from its band edge there, and moves with it from r²SCAN to HSE06. The energy of so spread a hole depends on the cell. At its one k-point, the perfect crystal's highest filled level lies 0.13 eV below the valence-band top.", "With the Fermi level at the conduction-band bottom, Mg on Ta's site and a distant vacancy of Mg together cost 1.4 eV less, so there this vacancy may turn into such a pair. Whether a charge more positive than −3 is stable isn't known, since that turns on an energy that this method can't give.", "These numbers aren't settled, and are only for information. The charges that came out stable are +1 and −5. With the Fermi level at the valence-band top, the formation energy came out at 7.07 eV at a charge of 0, 8.47 eV at −1, 10.10 eV at −2 and 10.87 eV or less at −3. A bound isn't a run's energy, but that of the next charge with a weakly bound carrier added. Counted from the valence-band top, the runs put the level (+1/−5) at 1.00 eV.", "With the Fermi level at the valence-band top, the formation energy is 10.92 eV at a charge of −4. By these runs that charge is never stable.", "The size correction reaches 1.8 eV, so the energy at a charge of −5 is less sure. Only the nearest neighbours are listed, so longer bonds may be left out."]}, "run_times": {"this_property": ["Our DFT code, r²SCAN single point (12 atoms, 84 k-points): 6 s on 4 vCPUs (AMD EPYC).", "Our DFT code, HSE06 single point with band energies (12 atoms, 84 k-points, bands at 2 k-points): 51 s on 16 vCPUs (AMD EPYC).", "Our DFT code, r²SCAN single point with band energies (12 atoms, 180 k-points, bands at 4 k-points): 6 s on 4 vCPUs (AMD EPYC).", "Our DFT code, r²SCAN DFPT Γ-point phonons, permittivity and Born charges with their ground state (12 atoms, 5×5×5 k-mesh, further k-points of its own for the field's response): 26 s on 16 vCPUs (AMD EPYC).", "pydefect, finite-size charge corrections, 53 runs: 2 to 5 s each on 4 vCPUs, summing to 2.4 min.", "Its runs, timed or not, include those on the perfect crystal, and any on an element, but not those behind its hull of competing phases."]}}